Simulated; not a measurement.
{"formula": "Ce3Mn2N6", "space_group": "I4/mmm", "property": "relaxed structure and formation energy", "method": {"name": "r²SCAN", "program": "dft", "known_error": "On magnetic metals in our tests, it missed measured formation enthalpies by 0.08 eV per atom and volumes by 2% on average. Its competing phases and elements may have used any of our builds. Put on one zero, their energies agreed within 0.13 meV per atom in nine of ten, but about one magnetic run in fifty ended in another state."}, "notes": ["A learned potential took the relaxation's first steps, and DFT finished it. No distortion of lower symmetry was looked for, except any that an order of spins or orbitals brings, so the crystal may be unstable against one.", "The hull is built from a list of measured and predicted phases of these elements, in the same method. Most of those were relaxed by a learned potential and then loosely by DFT, which in a few left the potential's cell as it was.", "In our tests the cohesive energies of 22 transition metals missed by 0.4 eV per atom on average, and a compound carries its elements' errors in proportion.", "A label such as Ce1 counts that element's sites, in the structure's order.", "The formation energy is relative to fcc Ce, antiferromagnetic δ-Mn (lower in r²SCAN than its usual form) and N₂ molecules.", "Our list of phases has no other structure of this formula, so none was compared.", "r²SCAN leaves the 4f electron of trivalent Ce at the Fermi level, which can make an insulator a metal. A partly filled 4f shell has several states in r²SCAN, and a calculation can end in one that is up to 0.1 eV per atom above the lowest.", "r²SCAN can give a metal moments that are too large, or that the real one lacks, and can choose the wrong order."], "caution": "Some of these results are doubtful; see the notes after them.", "values": {"formation_energy_eV_per_atom": -1.323, "energy_above_hull_meV_per_atom": 0, "cohesive_energy_eV_per_atom": 5.61, "band_gap_eV": 0.0, "states_at_fermi_level_per_eV_per_atom": 0.18, "unenhanced_sommerfeld_coefficient_mJ_per_K2_per_mol_of_atoms": 0.42, "density_g_per_cm3": 7.49, "volume_Å3_per_atom": 12.38, "magnetic_order": "antiferromagnetic", "kind_of_order_is_decided_in_this_method": true, "net_moment_μB_per_formula_unit": 0.0, "dimensions_of_bonding": 3, "is_polar": false, "nearest_neighbours_Å": {"Mn–N": 1.91, "Ce–N": 2.22}, "neighbours": {"Ce1": "8 N at 2.49 Å, 8 Mn at 3.24 Å and 6 Ce (2 at 3.41 and 4 at 3.80 Å) [CeN₈ cube]", "Ce2": "9 N (1 at 2.22, 4 at 2.61 and 4 at 2.72 Å), 4 Mn at 3.12 Å and 9 Ce (1 at 3.41, 4 at 3.76 and 4 at 3.80 Å)", "Mn": "5 N (4 at 1.91 and 1 at 2.00 Å) and 8 Ce (4 at 3.12 and 4 at 3.24 Å)", "N1": "1 Mn at 2.00 Å and 5 Ce (1 at 2.22 and 4 at 2.72 Å)", "N2": "2 Mn at 1.91 Å (167° apart) and 4 Ce (2 at 2.49 and 2 at 2.61 Å)"}, "shortest_distances_of_other_pairs_Å": {"Mn–Mn": 3.64}, "lowest_mixture_of_other_formulas": [{"formula": "Ce2MnN3", "space_group": "Immm", "share_of_atoms": 0.818, "formation_energy_eV_per_atom": -1.484, "structure_is_from": "the Materials Project"}, {"formula": "N2", "space_group": "Pa-3", "share_of_atoms": 0.091, "formation_energy_eV_per_atom": -0.016, "structure_is_from": "the Materials Project"}, {"formula": "MnN", "space_group": "Fm-3m", "share_of_atoms": 0.091, "formation_energy_eV_per_atom": -0.587, "structure_is_from": "the Materials Project"}], "energy_above_that_mixture_meV_per_atom": -54}, "structure": {"cell": {"a": 3.796, "c": 18.903}, "sites": [["Ce", "2a", 0, 0, 0], ["Ce", "4e", 0, 0, 0.1803], ["Mn", "4e", 0, 0, 0.4037], ["N", "4e", 0, 0, 0.2979], ["N", "8g", 0, 0.5, 0.0852]], "relaxed_in": "r²SCAN", "before_relaxation": {"source": "a calculated one, made by putting other elements into a structure from the Materials Project or the Crystallography Open Database and relaxing it with the learned potential PET-OMat", "space_group": "I4/mmm", "cell": {"a": 3.783, "c": 19.069}, "sites": [["Ce", "2a", 0, 0, 0], ["Ce", "4e", 0, 0, 0.1789], ["Mn", "4e", 0, 0, 0.3989], ["N", "4e", 0, 0, 0.3001], ["N", "8g", 0, 0.5, 0.0847]]}}, "notes_on_the_results": {"notes": ["The states at the Fermi level are averaged over about 0.1 eV. Its bands overlap so little that this average may be what gives it most of them, so they and the Sommerfeld coefficient are only rough.", "Through its 8 N, Ce1 shares faces with 2 Ce, edges with 4 Ce and 8 Mn, and corners with 8 Ce. Through its 9 N, Ce2 shares faces with 5 Ce and 4 Mn, edges with 4 Ce, and corners with 8 Ce and 1 Mn. Through its 5 N, Mn shares faces with 4 Ce, edges with 4 Ce, and corners with 1 Ce and 4 Mn (Mn–N–Mn 167°).", "The relaxed crystal is itself among the listed phases, one from Alexandria.", "It has no gap, as the valence and conduction bands overlap, by at least 0.10 eV.", "Its bands, in r²SCAN, touch or overlap only slightly, and that functional can close a real gap."]}, "run_times": {"relaxation_and_ground_state": ["r²SCAN single point, 11 runs (11 atoms): from 9 s (243 k-points, light settings) to 24 s (243 k-points, spin-polarised, light settings) on 4 vCPUs (Intel Xeon), summing to 2.8 min.", "r²SCAN single point, 10 runs (spin-polarised): from 16 s (22 atoms, 128 k-points, light settings) to 53 s (22 atoms, 336 k-points) on 16 vCPUs (Intel Xeon), summing to 4.6 min.", "r²SCAN relaxation, 3 runs (spin-polarised): from 7 s (11 atoms, 288 k-points, 7 steps) to 66 s (22 atoms, 144 k-points, 7 steps) on 16 vCPUs, summing to 92 s.", "r²SCAN single point, 4 runs (spin-polarised, light settings): from 61 s (11 atoms, 243 k-points) to 3.3 min (22 atoms, 100 k-points) on 4 vCPUs (Intel Xeon), summing to 7.2 min.", "r²SCAN single point with band energies, 3 runs (22 atoms, 336 k-points, spin-polarised): from 41 s (bands at 27 k-points) to 79 s (bands at 149 k-points) on 16 vCPUs (Intel Xeon), summing to 3.0 min.", "Together these used 3.1 vCPU-hours."]}}